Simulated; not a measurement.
{"formula": "CaZrGeO5", "space_group": "P-1", "property": "a calculation that gave no result", "of": {"calculation": "a search for hops corrected in HSE06", "settings": {"ion": "Ca", "by": "interstitial", "directions": 1}}, "method": {"name": "a search for hops corrected in HSE06, for the crystal as relaxed in r²SCAN", "program": "dft"}, "notes": ["The remaining notes are on the crystal's structure and ground state.", "The gap in r²SCAN is typically 20 to 30% too narrow, by our tests."], "structure": {"cell": {"a": 5.579, "b": 5.79, "c": 7.469, "alpha": 104.42, "beta": 101.78, "gamma": 107.29}, "sites": [["Ca", "2i", 0.3462, 0.6811, 0.2052], ["Zr", "1a", 0, 0, 0], ["Zr", "1b", 0, 0, 0.5], ["Ge", "2i", 0.3148, 0.6747, 0.7508], ["O", "2i", 0.0734, 0.6627, 0.8728], ["O", "2i", 0.1028, 0.9303, 0.2509], ["O", "2i", 0.2829, 0.3748, 0.6045], ["O", "2i", 0.3112, 0.891, 0.6251], ["O", "2i", 0.3975, 0.2459, 0.0567]], "relaxed_in": "r²SCAN", "starting_structure": "a calculated one from the Materials Project"}, "ground_state": {"method": "r²SCAN", "program": "dft", "energy_above_hull_meV_per_atom": 10, "magnetic_order": "none"}, "notes_on_the_results": {"notes": ["No barrier is given for interstitial Ca, since one candidate hop's saddle wasn't reached or wasn't sought, and the learned potential's rough energy halfway along it, 0.06 eV in this supercell, leaves open that this hop gives a lower path, once 0.15 eV is allowed for that energy's error. The search ran in the learned potential PET-MAD, in a supercell of 64 atoms that repeats every 8.4 Å, with the crystal's lattice held. The interstitial is made by adding Ca²⁺, against a uniform background charge. The lattice is r²SCAN's, and HSE06's own could give another barrier. r²SCAN by the DFT code ran first, and put the saddle that seems to limit the path at 0.80 eV above one form of the interstitial, which needn't be the lowest in r²SCAN, with no correction for the cell's size. That isn't HSE06's value. As the potential relaxes it in this supercell, without DFT, the interstitial can rest in several forms. Form A is at (0.22, 0.53, 0.37), with 6 O at 2.25 to 2.53 Å, 1 more O at 2.87 Å, 3 Ge at 2.92 to 3.13 Å and 1 Ca at 2.81 Å. Form B, which is 0.03 eV higher, is at (0.29, 0.44, 0.39), with 5 O at 2.14 to 2.44 Å, 1 more O at 2.63 Å, 3 Ge at 2.90 to 3.18 Å, 2 Zr at 3.18 to 3.22 Å and 1 Ca at 2.79 Å. Form C, which is 0.59 eV higher, is a pair of Ca atoms 2.77 Å apart that share one Ca site. In HSE06, form B is the lowest, and form A is 0.05 eV higher and form C is 0.61 eV higher. Energies are counted from the interstitial's lowest form, and the potential's values, in the same supercell, are in brackets. Those values, all of the potential's other figures below and the lengths of the hops come from structures that the potential relaxed and DFT didn't. The potential's figures are counted from its own lowest form, which it puts 0.03 eV below the one that is lowest in HSE06. The interstitial's hops calculated in HSE06 are one from form A to form C, in which 2 atoms move together, by 1.46 and 0.97 Å, with its saddle at 0.68 eV (0.65); one from form B to form C, in which 3 atoms move together, by 3.16, 2.18 and 1.44 Å, at 0.71 eV (0.70); one from form B to form A, of 2.92 Å along [201], at 0.82 eV (0.82). The potential's own energies, on structures that it relaxed and DFT didn't, give 0.82 eV in this supercell. Taken as they stand, DFT's give a path along c at 0.82 eV. That figure is at best an upper limit, and doesn't count as a value. The potential's own figures are also in doubt, since the top of a hop that may decide the barrier changes from 0.70 to 0.88 eV between supercells of 64 and 320 atoms. Within one search, any second potential only recalculates the energies, with no atom moved, and its figures aren't given here."]}, "run_times": {"this_calculation": ["HSE06 single point, 13 runs: from 12 s (16 atoms, 18 k-points) to 37 s (65 atoms, 1 k-point, charged cell) on 16 vCPUs (AMD EPYC), summing to 6.9 min.", "r²SCAN single point, 13 runs: from 7 s (16 atoms, 18 k-points) to 18 s (65 atoms, 1 k-point, charged cell) on 4 vCPUs (AMD EPYC), summing to 3.4 min.", "The learned potential PET-MAD, relaxations and nudged elastic bands for an interstitial's hops, then single points of the smaller cell in PET-OMat (65 atoms, at least 31 paths, minima and saddles relaxed again with 321 atoms): 2.9 h on 16 vCPUs (AMD EPYC).", "The learned potential PET-MAD, finite-difference Hessian to precondition DFT's steps, 6 runs (65 atoms): 79 to 83 s each on 4 vCPUs (AMD EPYC), summing to 8.1 min.", "Together these used 49 vCPU-hours."]}}